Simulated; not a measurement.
{"material": "amorphous Zn₅₈Sn₃₀Ga₁₂ oxide", "nominal_atomic_percent": {"Ga": 5.08, "O": 57.63, "Sn": 12.71, "Zn": 24.58}, "how_its_cells_were_made": "The learned potential PET-MAD-S 1.6 cooled 6 melts of about 100 atoms (starting temperature 3200 to 4100 K) at 71 to 230 K/ps, with its pressure corrected to DFT's, to 45% of their starting temperature, and then to 300 K in a few ps. VASP, in r²SCAN+rVV10 without spin, then relaxed each glass's atoms and volume at 0 K. Springs kept the hot anions from pairing. So fast a quench leaves more disorder than a real glass has, and the composition may really crystallise or unmix.", "cell": "Number 4 of 6. One cell's values scatter about the glass's.", "atoms_in_the_cell": {"Ga": 4, "O": 57, "Sn": 13, "Zn": 25}, "structure": {"method": "A learned potential's quench, last relaxed in r²SCAN+rVV10 by our DFT code.", "cubic_cell_side_angstrom": 10.672, "positions_angstrom": {"Ga": [[7.98, 4.84, 6.28], [0.89, 3.05, 9.64], [1.64, 5.32, 2.1], [7.36, 7.28, 4.07]], "O": [[10.54, 4.82, 9.51], [3.99, 1.9, 10.38], [8.29, 8.93, 4.32], [5.6, 0.88, 4.81], [1.3, 6.6, 3.47], [8.46, 3.88, 1.98], [3.38, 7.39, 6.73], [0.64, 3.95, 2.92], [3.69, 1.57, 7.19], [5.26, 3.02, 1.73], [3.41, 5.33, 1.73], [4.28, 0.43, 2.52], [7.14, 3.72, 7.48], [3.91, 5.98, 4.34], [0.4, 9.23, 3.26], [5.62, 8.14, 4.3], [8.72, 8.2, 1.58], [9.03, 0.35, 9.06], [9.09, 6.37, 3.81], [10.14, 2.63, 0.27], [2.04, 9.82, 0.61], [1.1, 1.98, 5.7], [1.59, 10.18, 7.21], [2.67, 7.16, 9.59], [9.91, 10.47, 6.1], [6.21, 0.81, 8.67], [0.25, 6.24, 1.15], [4.39, 4.76, 6.98], [7.65, 3.07, 10.0], [9.9, 2.54, 7.67], [3.68, 9.54, 8.85], [9.03, 3.69, 5.21], [6.62, 6.36, 2.49], [1.57, 1.24, 2.81], [3.43, 3.04, 4.77], [7.81, 1.31, 6.37], [1.89, 3.64, 0.49], [6.87, 6.14, 5.55], [5.62, 7.44, 8.23], [7.71, 5.75, 10.32], [6.26, 9.57, 6.79], [5.21, 9.84, 0.09], [9.75, 0.16, 1.34], [9.32, 5.7, 7.16], [4.77, 4.77, 9.71], [1.5, 4.77, 5.93], [1.88, 3.77, 8.3], [1.24, 1.2, 9.4], [3.37, 8.37, 2.21], [7.51, 8.73, 9.9], [8.94, 1.37, 3.8], [0.32, 8.11, 8.81], [6.22, 3.61, 4.19], [5.14, 7.23, 0.53], [7.21, 0.73, 1.29], [2.78, 9.89, 4.62], [0.87, 7.72, 6.13]], "Sn": [[2.25, 6.48, 5.25], [5.93, 9.37, 8.81], [3.63, 8.53, 0.2], [5.33, 1.02, 0.87], [2.35, 10.09, 2.64], [9.04, 4.33, 0.08], [10.27, 7.47, 2.67], [3.87, 3.83, 0.46], [9.77, 1.82, 5.69], [7.11, 7.34, 0.67], [2.96, 3.45, 6.69], [7.97, 1.93, 8.36], [2.17, 8.44, 7.93]], "Zn": [[9.54, 4.51, 3.56], [5.23, 4.9, 5.24], [5.03, 9.89, 4.03], [7.21, 2.03, 4.57], [0.09, 4.41, 7.36], [0.75, 6.56, 9.96], [4.21, 6.13, 8.44], [3.14, 0.83, 8.96], [4.7, 2.22, 3.63], [0.7, 9.46, 5.27], [5.45, 7.72, 6.26], [2.58, 0.61, 5.9], [0.78, 2.41, 1.64], [5.55, 0.88, 6.76], [0.48, 0.14, 0.12], [9.18, 10.16, 3.1], [10.05, 7.33, 7.37], [8.37, 10.22, 0.09], [6.6, 4.39, 2.48], [1.69, 2.83, 4.07], [7.96, 9.95, 5.92], [4.55, 6.85, 2.72], [10.65, 0.28, 8.03], [8.69, 1.88, 1.76], [6.51, 4.53, 9.11]]}}, "density": {"method": "The volume that VASP's r²SCAN+rVV10 gave after the learned potential's quench.", "known_error": "It was 4% from the measured density (root mean square) in 45 oxide glasses and dense films.", "g_per_cm3": 5.97}, "thermal_conductivity": {"method": "Calculated by the harmonic theory of Allen and Feldman, in r²SCAN+rVV10 without spin, by our plane-wave PAW DFT code. That relaxed the cell's atoms again at its volume, to 0.003 eV/Å, and found its force constants by perturbation theory, at 500 eV and Γ. They were interpolated to 4×4×4 wavevectors, with the long-ranged forces of the Born charges. A mode's diffusivity sums its couplings to the others by the heat flux, and we gave that sum's delta function a Gaussian's standard deviation of 0.99 meV, which is four spacings of the lower half of the modes. The modes have Bose–Einstein statistics, and the structure is frozen at every temperature. Anharmonicity, the long free paths of sound waves, any electrons' heat and a film's interfaces are left out.", "known_error": "It usually reads low, and it failed its check on films. For about 55 bulk oxide glasses at room temperature, it gave a median 0.8 of the measured value, and 0.65 to 1.1 for eight in ten. About a quarter of those were measured as diffusivities, which we multiplied by our own heat capacities. For 19 oxide and nitride films the median was 0.8 too, but that range was 0.5 to 1.6, and it predicted the changes between one laboratory's films no better than assuming none. In–Zn and In–Ga–Zn oxides read 0.45 to 0.75, and no oxide of Hf or Zr could be checked. Other temperatures are nearly unchecked, and the cold values can be much lower still, as Si₃N₄'s was at 100 K.", "at_300_k_w_per_m_k": 0.828, "along_x_y_and_z_at_300_k_w_per_m_k": [0.809, 0.807, 0.869], "by_temperature_w_per_m_k": {"100 K": 0.475, "150 K": 0.621, "200 K": 0.717, "250 K": 0.783, "300 K": 0.828, "400 K": 0.883, "500 K": 0.912, "600 K": 0.929}}, "dielectric_response": {"method": "Perturbation theory in r²SCAN+rVV10 by our DFT code, on a shifted 2×2×2 mesh, with the ions' part from the harmonic modes at Γ. One soft mode can dominate that part in a cell.", "known_error": "These weren't themselves checked against measurements. In 356 oxide cells both constants were a median 2% above those of a method in VASP, whose static constant erred by about 25% against measured oxides. That one was 1.6 to 1.8 times too high for five of nine films with much La or Zr, and only 0.4 to 0.6 of the four highest measured constants, those of Nb₂O₅, SrTa₂O₆, LaLuO₃ and a bismuth borate.", "electronic_dielectric_constant": 4.2, "static_dielectric_constant": 14.8, "mean_born_charges_e": {"Ga": 3.03, "O": -2.05, "Sn": 3.89, "Zn": 2.16}}, "notes_on_the_results": {"remarks": ["1 of the 6 melts showed Bragg peaks at first, and ended amorphous only when cooled again, faster."]}, "run_times": ["r²SCAN+rVV10 relaxation, perturbation theory with a field and Allen–Feldman sums in our DFT code (99 atoms): 813 s on 16 vCPUs (AMD EPYC)."]}